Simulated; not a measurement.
{"formula": "La2Au5Al3", "space_group": "Ibam", "property": "optical response and colour of a metal", "method": {"name": "r²SCAN", "program": "dft", "known_error": "In our tests on 21 metals, its reflectance near 633 nm missed the measured one by 4 percentage points in the median, but by 19 to 28 in copper, TiN and AuAl₂, and in an earlier test by 38 in VN."}, "notes": ["The spectrum is that of independent particles, without local fields or spin–orbit coupling. The free electrons' damping isn't calculated, but taken as 0.1 eV. The transitions between bands are smeared by 0.1 eV, and their lifetimes, which would smooth peaks and dips, are left out.", "A reflectance is a flat surface's at normal incidence, and the colour is that of its mirror reflection in daylight. They and ε are means over polarisations. The film is free-standing and has that mean ε, and the sunlight is AM1.5G. The sphere is far smaller than the wavelength, and a value for a range is a mean over photon energy.", "r²SCAN puts the filled d bands of Au too high, so any transitions from them begin too low, in a true metal by some tenths of an eV. r²SCAN misplaces the f levels of La, so the transitions from or to them are unreliable.", "The lowest plasmon is taken as the first energy at which ε₁ rises through zero with an ε₂ under 2, or under 5 if that zero is sharp. The strongest peak of energy loss can lie far higher. Over 8 eV ε₁ often grazes zero, so the plasmon can be many eV wide, and another zero could have counted. Its energy hasn't been tested against measurement."], "structure": {"cell": {"a": 10.684, "b": 12.429, "c": 6.383}, "sites": [["La", "8j", 0.2362, 0.1314, 0], ["Au", "4a", 0, 0, 0.25], ["Au", "8g", 0, 0.2605, 0.25], ["Au", "8j", 0.1533, 0.3967, 0], ["Al", "4b", 0.5, 0, 0.25], ["Al", "8j", 0.1138, 0.8703, 0]], "relaxed_in": "r²SCAN", "starting_structure": "a calculated one from the Alexandria database"}, "values": {"unscreened_plasma_energy_of_free_electrons_eV": 3.24, "least_unscreened_plasma_energy_over_polarisations_eV": 2.7, "polarisation_of_plasmon_and_onset": "along c", "lowest_plasmon_eV": 11.0, "interband_onset_eV": null, "reflectance_percent": {"450 nm": 49, "550 nm": 57, "633 nm": 64, "650 nm": 67}, "permittivity_at_633_nm": {"ε1": -8.4, "ε2": 11}, "interband_ε2": {"0.5 eV": 135, "0.75 eV": 60, "1 eV": 36, "1.25 eV": 30, "1.5 eV": 21, "2 eV": 11, "3 eV": 7.4, "5 eV": 7.3}, "plasmonic_quality_−ε1/ε2_at_633_nm": 0.78, "colour_CIELAB": {"L*": 80, "a*": 1, "b*": 9, "C*": 9}, "sunlight_absorbed_by_an_opaque_piece_percent": 33, "daylight_through_a_10_nm_film_percent": 37, "width_of_hyperbolic_range_eV": 0.0, "absorption_of_a_small_sphere_in_water_um2_per_um3": {"400 to 700 nm": 27, "700 to 1350 nm": 4.2}, "mean_interband_ε2_from_800_to_2500_nm": 48}, "ground_state": {"method": "r²SCAN", "program": "dft", "energy_above_hull_meV_per_atom": 43, "magnetic_order": "none"}, "notes_on_the_results": {"notes": ["The free electrons' plasma energy is 3.24 eV (2.9 along a, 2.7 along b and 4.0 along c). The plasmon is given for light polarised along c, where the crystal conducts best. That polarisation's ε₁ first rises through zero at 3.35 eV, but with an ε₂ of 6.5 that is too damped to count as a plasmon. The lowest zero that is sharp, or has little loss, is the plasmon at 11.00 eV.", "For light polarised along c, the ε₂ of the transitions between bands is already over 1 at 0.3 eV, the lowest energy that is looked at, so no onset is given. A clear window, in which it stays under 1 just above the plasmon, is looked for only where the plasmon lies under 5 eV.", "The absorption of a small sphere of it in water has no strong, clear peak between 0.5 and 5 eV, but rises to 68 μm² per μm³ by 5 eV. The sphere's plasmon needs ε₁ near −3.5 and a small ε₂.", "From 4.08 eV to 4.92 eV, ε₁ is negative for one polarisation and positive for another, and that is the widest of several such stretches. But to count as hyperbolic it has to be larger in size than ε₂ in both, and no such range is 0.05 eV wide. Within that stretch it comes nearest at 4.64 eV, where ε is 1.6 + 8.3i along a, −1.9 + 7.0i along b and −1.6 + 8.2i along c."]}, "run_times": {"this_property": ["r²SCAN single point with independent-particle optics (20 atoms, 144 k-points, 296 bands, k·p interpolation between the k-points): 2.6 min on 16 vCPUs (Intel Xeon)."]}}